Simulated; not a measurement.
{"material": "amorphous SiO₂/largely crystalline HfO₂ with an oxide layer of 75% Na and 25% Mo", "family": "dipole layers between amorphous silica and largely crystalline hafnia", "design": {"dopant": "Na", "codopant": "Mo", "share": 25}, "added_cations_1e14_per_cm2": {"Mo": 1.81, "Na": 5.44}, "method": "Learned potentials made this structure. NEP89 quenched the two films, and PET-MAD relaxed them, and then, with every mass set to 25 u, melted the middle of the stack at 5000 K, held it at 3200 K for 4.5 ps, cooled it to 1400 K in 9 ps and then to 100 K, and relaxed it. r²SCAN at 500 eV (PAW, Γ point, dipole correction) then relaxed it for up to 12 steps, towards 0.12 eV/Å. Atoms tagged 0 stayed where the potentials put them, and those tagged 2 moved as one body. The undoped stacks' and crystalline oxides' values were calculated beforehand in the DFT code, with the same PAW files. A threshold shift is the vacuum step of a blank, which is the same stack with a layer of HfO₂, less this stack's.", "check_against_measurements": "This method missed its check: for six elements, differences between mean shifts were 0.32 V off, where 0.25 was allowed and predicting no change gives 0.44. That supports a large change's direction, and not its size. The other quantities are unchecked. No measured shift was compared for Mo. No measured shift was compared for Na.", "limits": "There is no silicon channel, gate metal or fixed charge, and the layer was put at the interface by hand. The potentials have no explicit long-range electrostatics. PET-MAD's energies favour large dipoles more than r²SCAN's do, so it probably exaggerates differences between layers. The slab's free faces can set its gap. The melt's height is fixed by an assumed volume for each oxide, which the added thickness mostly repeats.", "note": "This is one small glass. Its step scatters from glass to glass by 0.6 to 1.2 V, depending on the layer, so only the mean of many is a prediction. A state's shares are as the DFT code divides it among the atoms, and another division would give other shares.", "zero_of_the_shifts": "The blank only adds HfO₂ to HfO₂, which should shift nothing, yet its vacuum step lies 0.26 ± 0.05 V from that of the stack with no layer, for an unknown cause. So the zero of these shifts is unsure by about that much, and those from the blank were mostly more negative than the measured ones.", "threshold_shift_of_all_cells_V": {"mean": -1.388, "standard_error": 0.07, "cells": 127, "mean_from_the_stack_with_no_layer": -1.122}, "r2SCAN": {"vacuum_step_hafnia_less_silica_eV": 0.339, "slab_gap_eV": 2.618, "highest_filled_state_shares": {"Si": 0.0, "O": 0.95, "Hf": 0.04, "Mo": 0.0, "Na": 0.0}, "lowest_empty_state_shares": {"Si": 0.02, "O": 0.38, "Hf": 0.0, "Mo": 0.59, "Na": 0.0}, "threshold_shift_V": -1.879, "largest_force_left_eV_per_angstrom": 0.056, "dopants": {"Mo": {"effective_coordination_number": 4.15, "oxygen_bond_angstrom": 1.803, "share_of_its_oxygens_on_Si": 0.4, "share_of_its_oxygens_on_Hf": 0.4}, "Na": {"effective_coordination_number": 4.02, "oxygen_bond_angstrom": 2.329, "share_of_its_oxygens_on_Si": 0.57, "share_of_its_oxygens_on_Hf": 0.52}}, "Si_O_Si_bridges": 41, "oxygens_on_one_Si": 14, "O_O_bonds": 0}, "structure_from_the_learned_potentials": {"cell_angstrom": [10.5, 10.5, 29.0], "elements": "Si O Si O O O O Si Si Si O Si Si O O O O O Si O O O Si Si O O Si O O Si Si O Si O O O O O Si O O Si O O O O O Si Si O O O O Si Si O O O O O O Si Si O O O O Si O Si O O O Hf Hf O Hf Hf O Hf Hf O O O O O O O O O Hf Hf Hf O O O O O O O Hf Hf Hf Hf O O O O Hf O O O Hf O O Hf O O O O O Hf O O O O O Hf O O O O Hf O Hf Hf Hf Hf O O O O O Hf Mo Na Na Mo Na O Na Na O Na O O O O O O O", "tags": "11111001000011011001110101010110000100111000010100101100000111001011101122211121121121111122211112121112121211111212221211212212111211111211122111111111111111111", "positions_angstrom": [[6.514, 6.88, 9.714], [8.325, 6.214, 13.375], [2.336, 6.11, 11.898], [3.483, 1.704, 12.353], [7.217, 0.352, 9.809], [4.228, 0.771, 6.018], [3.615, 0.023, 8.373], [0.212, 5.257, 9.756], [8.544, 1.323, 6.134], [1.654, 8.799, 6.638], [7.317, 7.693, 6.115], [6.32, 3.353, 6.17], [7.839, 4.429, 10.945], [7.215, 3.278, 9.983], [10.498, 6.438, 8.559], [6.917, 5.788, 10.825], [9.283, 4.731, 10.234], [3.289, 8.769, 6.469], [4.272, 9.977, 6.988], [4.889, 7.028, 9.365], [2.31, 7.734, 12.051], [7.863, 3.928, 12.467], [1.027, 1.058, 5.849], [5.838, 3.051, 9.198], [3.034, 5.487, 8.035], [4.81, 2.1, 10.007], [7.544, 6.204, 6.758], [0.646, 9.712, 11.89], [8.376, 9.32, 7.998], [4.737, 1.376, 11.487], [6.004, 2.479, 16.481], [3.107, 3.1, 7.144], [0.102, 6.146, 6.979], [7.594, 2.522, 5.585], [7.888, 10.376, 5.718], [7.344, 10.002, 12.371], [9.104, 5.886, 6.451], [1.35, 9.315, 8.18], [3.871, 5.666, 14.606], [9.807, 0.085, 9.864], [0.928, 5.675, 11.177], [2.081, 4.222, 7.679], [1.308, 1.248, 7.455], [0.946, 4.78, 6.672], [2.177, 1.953, 5.071], [2.757, 5.49, 13.339], [8.712, 1.345, 7.778], [6.631, 9.83, 10.933], [7.343, 9.203, 6.718], [6.665, 4.953, 6.177], [5.37, 5.528, 14.041], [1.139, 9.95, 5.591], [5.048, 10.248, 11.126], [4.044, 5.635, 9.301], [8.544, 0.18, 8.902], [5.803, 9.532, 7.11], [6.145, 2.661, 7.648], [0.892, 7.412, 6.33], [7.179, 6.339, 8.337], [8.751, 3.691, 15.217], [1.206, 4.056, 9.104], [0.381, 0.536, 11.005], [2.012, 0.276, 8.566], [4.918, 3.121, 5.333], [3.381, 5.559, 10.779], [10.025, 1.533, 5.489], [1.8, 0.679, 10.085], [1.205, 8.646, 12.94], [5.093, 4.472, 9.111], [3.613, 2.255, 5.844], [0.023, 7.657, 13.419], [6.823, 8.341, 10.325], [2.031, 9.657, 22.08], [9.037, 7.986, 23.21], [0.298, 5.549, 21.602], [8.975, 9.962, 18.382], [9.072, 2.674, 20.995], [8.896, 2.81, 17.011], [9.047, 4.56, 22.107], [2.211, 8.822, 16.144], [5.523, 7.951, 19.448], [7.288, 6.741, 23.338], [3.719, 6.35, 19.556], [7.396, 1.075, 20.837], [5.536, 1.594, 22.784], [2.146, 1.438, 18.922], [7.276, 8.914, 19.975], [7.266, 1.496, 16.979], [2.037, 7.34, 17.675], [5.505, 6.837, 17.665], [3.778, 0.258, 22.617], [7.28, 0.258, 22.629], [5.535, 7.994, 23.204], [6.517, 3.962, 17.032], [3.783, 3.656, 20.516], [8.491, 1.063, 14.304], [0.331, 3.674, 20.521], [3.79, 9.18, 23.92], [5.627, 1.749, 19.15], [9.038, 1.59, 22.8], [0.262, 0.622, 18.596], [7.214, 4.625, 14.296], [4.036, 0.618, 18.473], [3.798, 5.552, 21.6], [3.585, 9.923, 16.813], [2.037, 1.594, 22.782], [7.073, 6.212, 19.661], [2.026, 7.087, 21.403], [7.334, 5.761, 17.708], [3.803, 1.11, 20.804], [3.5, 7.017, 15.527], [3.726, 9.091, 19.563], [2.067, 2.559, 20.904], [5.548, 4.566, 22.097], [9.136, 4.595, 17.922], [0.277, 0.256, 22.627], [5.528, 7.086, 21.398], [3.788, 6.739, 23.341], [0.326, 6.494, 19.668], [0.283, 9.176, 23.929], [1.886, 9.304, 14.22], [7.27, 0.397, 18.934], [7.277, 9.179, 23.929], [8.446, 8.639, 15.004], [2.047, 4.564, 22.099], [0.288, 6.735, 23.347], [7.294, 3.622, 20.604], [7.303, 5.55, 21.6], [9.002, 1.969, 19.007], [5.743, 9.757, 18.253], [6.117, 1.803, 12.282], [5.537, 9.659, 22.068], [3.451, 5.823, 17.442], [0.481, 9.17, 19.72], [0.191, 5.851, 17.758], [9.137, 8.228, 19.588], [5.511, 2.652, 21.0], [2.034, 7.989, 23.209], [0.156, 1.884, 11.733], [7.721, 6.15, 15.724], [0.267, 1.14, 20.78], [9.041, 7.083, 21.402], [9.031, 9.653, 22.083], [2.084, 8.005, 19.642], [6.891, 0.845, 13.697], [3.457, 8.885, 10.386], [9.51, 10.305, 15.945], [9.154, 7.12, 14.657], [3.615, 2.197, 14.698], [10.476, 6.545, 15.827], [2.076, 2.892, 11.13], [5.576, 8.709, 16.159], [5.908, 10.392, 14.712], [9.765, 2.786, 13.431], [3.684, 4.574, 15.795], [4.562, 1.898, 16.837], [1.83, 4.77, 17.793], [8.896, 7.166, 17.944], [10.452, 1.716, 16.868], [0.854, 9.765, 17.121], [6.207, 2.624, 14.812]]}, "structure_after_r2SCAN": {"cell_angstrom": [10.5, 10.5, 29.0], "elements": "Si O Si O O O O Si Si Si O Si Si O O O O O Si O O O Si Si O O Si O O Si Si O Si O O O O O Si O O Si O O O O O Si Si O O O O Si Si O O O O O O Si Si O O O O Si O Si O O O Hf Hf O Hf Hf O Hf Hf O O O O O O O O O Hf Hf Hf O O O O O O O Hf Hf Hf Hf O O O O Hf O O O Hf O O Hf O O O O O Hf O O O O O Hf O O O O Hf O Hf Hf Hf Hf O O O O O Hf Mo Na Na Mo Na O Na Na O Na O O O O O O O", "tags": "11111001000011011001110101010110000100111000010100101100000111001011101122211121121121111122211112121112121211111212221211212212111211111211122111111111111111111", "positions_angstrom": [[6.52, 6.861, 9.719], [8.428, 6.137, 13.216], [2.305, 6.138, 11.824], [3.48, 1.676, 12.32], [7.193, 0.337, 9.763], [4.228, 0.771, 6.018], [3.615, 0.023, 8.373], [0.198, 5.237, 9.735], [8.544, 1.323, 6.134], [1.654, 8.799, 6.638], [7.317, 7.693, 6.115], [6.32, 3.353, 6.17], [7.846, 4.39, 10.896], [7.212, 3.244, 9.942], [10.498, 6.438, 8.559], [6.917, 5.748, 10.805], [9.266, 4.696, 10.153], [3.289, 8.769, 6.469], [4.272, 9.977, 6.988], [4.896, 7.012, 9.355], [2.288, 7.769, 11.852], [7.896, 3.85, 12.393], [1.027, 1.058, 5.849], [5.822, 3.031, 9.193], [3.034, 5.487, 8.035], [4.778, 2.081, 9.974], [7.544, 6.204, 6.758], [0.633, 9.826, 11.89], [8.376, 9.32, 7.998], [4.734, 1.345, 11.458], [6.073, 2.459, 16.355], [3.107, 3.1, 7.144], [0.102, 6.146, 6.979], [7.594, 2.522, 5.585], [7.888, 10.376, 5.718], [7.388, 10.002, 12.306], [9.104, 5.886, 6.451], [1.35, 9.315, 8.18], [3.942, 5.649, 14.45], [9.809, 0.12, 9.854], [0.894, 5.658, 11.153], [2.081, 4.222, 7.679], [1.308, 1.248, 7.455], [0.946, 4.78, 6.672], [2.177, 1.953, 5.071], [2.747, 5.538, 13.254], [8.712, 1.345, 7.778], [6.634, 9.818, 10.904], [7.343, 9.203, 6.718], [6.665, 4.953, 6.177], [5.413, 5.503, 13.82], [1.139, 9.95, 5.591], [5.049, 10.222, 11.095], [4.052, 5.622, 9.286], [8.544, 0.18, 8.902], [5.803, 9.532, 7.11], [6.145, 2.661, 7.648], [0.892, 7.412, 6.33], [7.179, 6.339, 8.337], [8.784, 3.677, 15.093], [1.205, 4.045, 9.088], [0.392, 0.623, 10.97], [2.012, 0.276, 8.566], [4.918, 3.121, 5.333], [3.347, 5.535, 10.73], [10.025, 1.533, 5.489], [1.817, 0.704, 10.069], [1.25, 8.686, 12.816], [5.092, 4.457, 9.1], [3.613, 2.255, 5.844], [0.079, 7.684, 13.277], [6.831, 8.321, 10.311], [2.144, 9.588, 21.877], [9.15, 7.916, 23.007], [0.41, 5.48, 21.399], [9.087, 9.915, 18.183], [9.183, 2.611, 20.812], [8.995, 2.757, 16.862], [9.159, 4.49, 21.905], [2.331, 8.792, 15.986], [5.636, 7.912, 19.268], [7.4, 6.671, 23.135], [3.814, 6.279, 19.355], [7.507, 1.027, 20.642], [5.648, 1.524, 22.582], [2.248, 1.387, 18.734], [7.393, 8.869, 19.784], [7.346, 1.474, 16.805], [2.124, 7.294, 17.478], [5.613, 6.811, 17.493], [3.891, 0.189, 22.414], [7.392, 0.188, 22.426], [5.647, 7.925, 23.001], [6.557, 3.951, 16.883], [3.895, 3.592, 20.318], [8.58, 1.074, 14.161], [0.441, 3.616, 20.316], [3.902, 9.111, 23.717], [5.748, 1.706, 18.956], [9.15, 1.52, 22.598], [0.373, 0.579, 18.398], [7.257, 4.613, 14.189], [4.145, 0.575, 18.322], [3.91, 5.483, 21.398], [3.698, 9.875, 16.658], [2.149, 1.524, 22.58], [7.19, 6.173, 19.472], [2.139, 7.017, 21.201], [7.435, 5.731, 17.54], [3.92, 1.046, 20.599], [3.621, 6.994, 15.376], [3.832, 9.026, 19.388], [2.175, 2.502, 20.715], [5.66, 4.497, 21.894], [9.233, 4.556, 17.736], [0.389, 0.186, 22.424], [5.641, 7.016, 21.195], [3.9, 6.669, 23.138], [0.433, 6.452, 19.472], [0.396, 9.106, 23.726], [2.043, 9.274, 14.057], [7.38, 0.34, 18.746], [7.39, 9.109, 23.726], [8.493, 8.601, 14.85], [2.159, 4.494, 21.896], [0.4, 6.665, 23.144], [7.409, 3.571, 20.396], [7.415, 5.481, 21.397], [9.112, 1.915, 18.814], [5.845, 9.714, 18.076], [6.126, 1.783, 12.197], [5.649, 9.589, 21.865], [3.545, 5.772, 17.277], [0.602, 9.129, 19.515], [0.288, 5.806, 17.569], [9.254, 8.182, 19.401], [5.632, 2.594, 20.814], [2.146, 7.92, 23.006], [0.185, 2.02, 11.61], [7.756, 6.146, 15.551], [0.372, 1.082, 20.581], [9.153, 7.013, 21.199], [9.144, 9.584, 21.88], [2.187, 7.947, 19.456], [6.95, 0.877, 13.627], [3.533, 8.845, 10.28], [9.588, 10.258, 15.766], [9.217, 7.09, 14.489], [3.583, 2.153, 14.653], [10.522, 6.459, 15.623], [2.154, 2.956, 11.105], [5.688, 8.628, 15.979], [5.991, 10.388, 14.625], [9.847, 2.843, 13.365], [3.775, 4.533, 15.612], [4.632, 1.87, 16.683], [1.919, 4.726, 17.598], [9.003, 7.128, 17.758], [10.552, 1.685, 16.657], [0.949, 9.729, 16.917], [6.265, 2.606, 14.68]]}, "run_times": ["melt and quench of 2 cells with the learned potential PET-MAD, 64 runs (161 atoms): 1,928 to 7,036 s each on 4 vCPUs (AMD EPYC, Intel Xeon).", "r²SCAN relaxation, 127 runs (161 atoms): 103 to 718 s each on 16 vCPUs (AMD EPYC, Intel Xeon).", "HSE06 single point, 4 runs (161 atoms): 745 to 790 s each on 16 vCPUs (AMD EPYC, Intel Xeon)."]}